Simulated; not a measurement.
{"formula": "Sc7BCl12", "space_group": "R3", "property": "refractive index and optical absorption", "method": {"name": "r²SCAN by independent particles, moved to HSE06's gap, without excitons, local fields, phonons or spin–orbit coupling", "program": "dft", "known_error": "We have no test on magnets, and in our tests on 54 other crystals with direct gaps over 1.2 eV, it missed the refractive index measured below the gap by 3% on average."}, "notes": ["The onsets share the error of HSE06's gap. We have no test on such magnets, and in our tests on 44 magnetic insulators of 3d metals HSE06 missed the measured gap by 0.7 eV on average.", "The remaining notes are on the crystal's structure and ground state.", "r²SCAN can choose the wrong magnetic order, or give one to a crystal that really has none."], "caution": "Some of these results are doubtful; see the notes after them.", "structure": {"cell": {"a": 13.091, "c": 8.915}, "sites": [["Sc", "3a", 0, 0, 0], ["Sc", "9b", 0.0445, 0.164, 0.3705], ["Sc", "9b", 0.1608, 0.1173, 0.6695], ["B", "3a", 0, 0, 0.5155], ["Cl", "9b", 0.0243, 0.5869, 0.1785], ["Cl", "9b", 0.0512, 0.1839, 0.8521], ["Cl", "9b", 0.1063, 0.3575, 0.1896], ["Cl", "9b", 0.1734, 0.1251, 0.1809]], "relaxed_in": "r²SCAN", "starting_structure": "a measured one from the Crystallography Open Database"}, "values": {"refractive_index_at_long_wavelengths": 2.99, "electronic_permittivity": 8.95, "refractive_index_at_589_nm": 2.51, "refractive_index_at_589_nm_by_polarisation": {"across c": 2.86, "along c": 1.82}, "birefringence_at_long_wavelengths": 0.414, "birefringence_at_589_nm": 1.039, "abbe_number": null, "onset_of_direct_absorption_at_1_per_μm_eV": 0.98, "onset_above_band_gap_eV": 0.04, "onset_of_direct_absorption_at_10_per_μm_eV": 1.08, "direct_absorption_at_589_nm_per_μm": 9.7, "efficiency_of_an_ideal_solar_cell_0.5_μm_thick_by_direct_absorption_percent": 29.3}, "ground_state": {"method": "r²SCAN", "program": "dft", "energy_above_hull_meV_per_atom": 0, "magnetic_order": "antiferromagnetic"}, "notes_on_the_results": {"notes": ["Every transition is moved up by 0.59 eV, which makes the least direct gap 0.98 eV, as in HSE06. The band gap in HSE06 is 0.93 eV, and without phonons nothing is absorbed between the two.", "The transition across r²SCAN's least direct gap is weak: its Kane energy 2|p|²/m is 0.02 eV, as a mean over polarisations (0.03 across c and 0.00 along c). No transition at that point up to 3.0 eV higher has a mean Kane energy of 1 eV.", "Up to 8 eV, the mean ε₂, smoothed, has peaks of 15 at 1.2 eV, 8.3 at 2.5 eV, 2.2 at 4.6 eV and 3.1 at 5.2 eV.", "Light of 589 nm lies above the direct gap, so the index there is the real part of a complex one, which we haven't tested and which can change fast with the wavelength. The mean index rises by 0.2633 from 656 to 486 nm, for an Abbe number of 5.8, which doesn't count, since the crystal absorbs at or near those wavelengths.", "The mean indices, the absorption, its onsets and the efficiency are from n and k averaged over the three principal polarisations, whose permittivities are the eigenvalues of the complex tensor. The electronic permittivity is the mean of those eigenvalues in the static limit, and so needn't be the mean index squared. At 589 nm the three polarisations have indices of 1.82, 2.86 and 2.86, and coefficients 4πk/λ of 20, 4.5 and 4.5 per μm. Where the polarisations differ much, a real film or powder can be far from their mean, depending on its grains' size and orientation.", "Sunlight (AM1.5G) offers 51.7 mA/cm² above the band gap of 0.93 eV, of which a film 500 nm thick on a mirror, with no reflection at its front, absorbs 49.4. With only the radiative loss of a perfect absorber with that gap, a film's efficiency would be 29.3%. That is as uncertain as the absorption near the edge.", "The shift exceeds the gap that it corrects, so the strength of the absorption near the edge is uncertain. Where that absorption is strong, the index is uncertain too, even at long wavelengths. In a magnet one shift for all transitions is crude, and those within an ion's own shell, which colour many such crystals, are missing.", "The remaining notes are on the crystal's structure and ground state.", "The crystal's relaxation began in space group R-3 with 20 atoms in the primitive cell, and didn't keep that symmetry.", "Without a U, the gap in r²SCAN of a compound with moments on an open d shell can be several times too narrow."]}, "run_times": {"this_property": ["HSE06 single point (40 atoms, 2×2×2 k-mesh, spin-polarised): 45 s on 32 vCPUs (AMD EPYC).", "r²SCAN single point with independent-particle optics, 2 runs (40 atoms, 108 k-points, spin-polarised): 2.7 min (1 k-point for the optics, 119 empty bands) and 4.2 h (235 empty bands) on 16 vCPUs (AMD EPYC).", "Together these used 68 vCPU-hours."]}}